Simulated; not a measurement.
{"formula": "Sc5MgAg4", "space_group": "P4/mmm", "property": "electric field gradients and quadrupole couplings", "method": {"name": "r²SCAN", "program": "dft", "known_error": "In our tests on 74 crystals, 83 quadrupole couplings of various elements lay typically 10% from the measured ones, and within 25% four times in five, though small ones can be far off."}, "notes": ["The gradients are for atoms at rest. Vzz is the tensor's principal value of largest size. A coupling is the size of eQVzz/h, for the isotope's tabulated quadrupole moment Q (Stone, IAEA, INDC(NDS)-0833, 2021). A site's number counts its element's sites in the structure's order."], "caution": "Some of these results are doubtful; see the notes after them.", "values": {"sites": {"Sc1": {"Vzz_1e21_V_per_m2": -0.06, "asymmetry": 0.0, "Vzz_axis": "along c", "isotope": "45Sc", "quadrupole_coupling_size_MHz": 0.331, "highest_NQR_line_MHz": 0.071}, "Sc2": {"Vzz_1e21_V_per_m2": -0.12, "asymmetry": 0.0, "Vzz_axis": "along c", "isotope": "45Sc", "quadrupole_coupling_size_MHz": 0.641, "highest_NQR_line_MHz": 0.137}, "Sc3": {"Vzz_1e21_V_per_m2": 0.38, "asymmetry": 0.0, "Vzz_axis": "along c", "isotope": "45Sc", "quadrupole_coupling_size_MHz": 2.05, "highest_NQR_line_MHz": 0.439}, "Mg": {"Vzz_1e21_V_per_m2": 0.27, "asymmetry": 0.0, "isotope": "25Mg", "quadrupole_coupling_size_MHz": 1.29, "highest_NQR_line_MHz": 0.387}, "Ag1": {"Vzz_1e21_V_per_m2": 0.65, "asymmetry": 0.0}, "Ag2": {"Vzz_1e21_V_per_m2": -1.48, "asymmetry": 0.0}}}, "structure": {"cell": {"a": 3.439, "c": 17.408}, "sites": [["Sc", "1a", 0, 0, 0], ["Sc", "2g", 0, 0, 0.1944], ["Sc", "2g", 0, 0, 0.3879], ["Mg", "1d", 0.5, 0.5, 0.5], ["Ag", "2h", 0.5, 0.5, 0.097], ["Ag", "2h", 0.5, 0.5, 0.2944]], "relaxed_in": "r²SCAN", "starting_structure": "a calculated one from the Alexandria database"}, "ground_state": {"method": "r²SCAN", "program": "dft", "energy_above_hull_meV_per_atom": 6, "magnetic_order": "none"}, "notes_on_the_results": {"notes": ["At Sc2, a coarser mesh of k-points changes the gradient by 13%.", "At Sc3, a coarser mesh of k-points changes the gradient by 7%.", "At Mg, Ag1 and Ag2, a coarser mesh of k-points may change the gradient by up to a quarter, or by 0.04 × 10²¹ V/m² where it is small."]}, "run_times": {"this_property": ["r²SCAN single point with electric field gradients (10 atoms, 1,944 k-points): 12 s on 16 vCPUs (AMD EPYC).", "r²SCAN single point with electric field gradients (10 atoms, 900 k-points): 34 s on 4 vCPUs (AMD EPYC).", "Together these used 5.5 vCPU-minutes."]}}